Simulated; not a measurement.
{"formula": "Zr0.25Sc0.75Ge2", "space_group": "Cmcm", "property": "random alloy", "of": {"alloy": "Zr1-xScxGe2", "x": 0.75}, "method": {"name": "r²SCAN on a special quasirandom cell of 60 atoms, at 0 K and without the entropy of mixing", "program": "The DFT code, and icet 4.0 for the arrangement", "known_error": "We have no test on such alloys, and in our tests on six alloys of two metals, the mixing energy missed the measured or fitted one by 17 meV per atom on average, and by 48 in Cu–Au."}, "notes": ["Neither end member was found to have moments, and the cell was calculated without spin.", "The distances are means over each shared site's 10 nearest atoms.", "Our list of phases has no other structure of this formula, so none was compared."], "structure": {"cell": {"a": 3.844, "b": 15.131, "c": 3.781}, "sites": [[{"Zr": 0.25, "Sc": 0.75}, "4c", 0, 0.104, 0.25], ["Ge", "4c", 0, 0.444, 0.25], ["Ge", "4c", 0, 0.7487, 0.25]], "relaxed_in": "r²SCAN", "starting_structure": "one between the relaxed ZrGe2 and ScGe2, both begun in the structure of ZrGe2, which is a measured one from the Crystallography Open Database"}, "values": {"mixing_energy_meV_per_atom": -7.4, "interaction_parameter_eV_per_shared_site": -0.119, "formation_energy_eV_per_atom": -0.595, "density_g_per_cm3": 6.09, "volume_Å3_per_atom": 18.33, "volume_above_vegards_law_percent": -0.2, "mean_nearest_neighbour_distances_Å": {"Zr–Ge": 2.91, "Sc–Ge": 2.9}}, "ground_state": {"method": "r²SCAN", "program": "dft", "energy_above_hull_meV_per_atom": 9}, "notes_on_the_results": {"notes": ["Among measured and predicted phases the hull is of ScZrGe4 (Amm2), ScGe (Cmcm) and Ge, and lies 16 meV per atom below the end members in this structure, from which the mixing energy is taken.", "The mixing energy takes the end members on the cell's own k-points, and would be −7.4 meV per atom with them on their usual meshes. In our tests on small cells of metals, the k-points left errors of up to 4 meV per atom in the mixing energy.", "The structure is the supercell's average, in ZrGe2's symmetry, and the atoms lie up to 0.03 Å from its sites. A learned potential took the relaxation's first steps, and DFT finished it.", "The formation energy is relative to hcp Sc (ferromagnetic in r²SCAN, unlike the real metal; the moments lower it by about 40 meV per atom), ω-Zr (lower in r²SCAN than its usual form) and diamond Ge."]}, "run_times": {"this_property": ["r²SCAN single point, 11 runs (6 atoms): from 4 s (270 k-points, light settings) to 21 s (270 k-points, spin-polarised, light settings) on 4 vCPUs, summing to 2.1 min.", "r²SCAN single point (60 atoms, 80 k-points): 4.9 min on 16 vCPUs (AMD EPYC).", "r²SCAN relaxation, 2 runs (6 atoms, 6 steps): 30 s (360 k-points) and 55 s (384 k-points) on 4 vCPUs (AMD EPYC).", "r²SCAN relaxation, 2 runs: 44 s (6 atoms, 800 k-points, 6 steps) and 12 min (60 atoms, 36 k-points, 5 steps) on 16 vCPUs.", "r²SCAN single point with band energies, 3 runs (6 atoms): from 5 s (384 k-points, bands at 302 k-points) to 11 s (432 k-points, bands at 1,074 k-points) on 16 vCPUs, summing to 26 s.", "r²SCAN single point with band energies, 2 runs (6 atoms, 432 k-points): 8 s (bands at 18 k-points) and 10 s (bands at 24 k-points) on 4 vCPUs (AMD EPYC).", "The learned potential PET-MAD, first guess at the structure, which DFT may not use (6 atoms): 17 s on 4 vCPUs (Intel Xeon).", "The learned potential PET-MAD, relaxations of the shaken end members, with the choice of their supercell (60 atoms): 25 s on 4 vCPUs (Intel Xeon).", "icet and the learned potential PET-MAD, search for a special quasirandom structure, and its relaxation to start DFT from (60 atoms): 23 s on 4 vCPUs (Intel Xeon).", "Together these used 5.1 vCPU-hours.", "Its runs, timed or not, include those on its pure end members."]}}